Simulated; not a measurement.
{"formula": "Cd2SnSiP4", "space_group": "I-4", "property": "self-trapping of a carrier as a small polaron", "of": {"carrier": "electron"}, "method": {"name": "r²SCAN supercell at one k-point, searched from several distortions in PBEsol, with the carrier's self-interaction avoided by taking its energy from an orbital of the distorted, neutral cell and its forces from a run with a twentieth of it", "program": "VASP 6.6.1, with our DFT code for the permittivities", "known_error": "In 34 cases in oxides and halides, of which only three were free holes, it agreed with measurement on whether a carrier traps itself."}, "notes": ["A starting distortion around a single atom was calculated for Sn and Cd, and for no other element.", "Only a few of the crystal's bonds and sites were distorted, so a trap elsewhere isn't ruled out.", "The values leave out spin–orbit coupling.", "The remaining notes are on the crystal's structure and ground state.", "The gap in r²SCAN is typically 20 to 30% too narrow, by our tests."], "structure": {"cell": {"a": 5.81, "c": 11.054}, "sites": [["Cd", "2a", 0, 0, 0], ["Cd", "2c", 0, 0.5, 0.25], ["Sn", "2b", 0, 0, 0.5], ["Si", "2d", 0, 0.5, 0.75], ["P", "8g", 0.2231, 0.2709, 0.6338]], "relaxed_in": "r²SCAN", "starting_structure": "a calculated one, made by putting other elements into a structure from the Materials Project or the Crystallography Open Database and relaxing it with the learned potential PET-OMat"}, "values": {"trapping_energy_eV": 0.0}, "ground_state": {"method": "r²SCAN", "program": "our DFT code", "energy_above_hull_meV_per_atom": 4, "magnetic_order": "none"}, "notes_on_the_results": {"notes": ["The supercell has 48 atoms, and its images lie 10.7 Å apart. In that cell, at one mean-value k-point, away from Γ, VASP relaxed three starting distortions with PBEsol, in which none bound the electron, and then the likeliest of them with r²SCAN. In r²SCAN, at that k-point, the undistorted cell's lowest empty orbital is 45% on P, 35% on Sn, 13% on Cd and 7% on Si, counting only what lies within spheres about the atoms, which would miss much of it if it is s-like.", "No self-trapped electron was found. From the likeliest starting structure it spread too far to count as localised in both functionals, even when the forces that it exerts on the atoms were artificially increased. So the trapping energy is given as 0. A large polaron, wider than the cell, isn't ruled out."]}, "run_times": {"this_property": ["Our DFT code, r²SCAN single point (8 atoms, 4×4×4 k-mesh): 9 s on 4 vCPUs (AMD EPYC).", "Our DFT code, r²SCAN DFPT Γ-point phonons, permittivity and Born charges with their ground state (8 atoms, 75 k-points, 7×7×7 k-mesh for the density and further k-points of its own for the field's response): 45 s on 16 vCPUs (AMD EPYC).", "pydefect, finite-size charge corrections: 4 s on 4 vCPUs (AMD EPYC)."]}}